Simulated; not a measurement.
{"formula": "SnAs4S7", "space_group": "P2_1/m", "property": "relaxed structure and formation energy", "method": {"name": "r²SCAN+rVV10", "program": "dft", "known_error": "On crystals of molecules or chains in our tests, it missed measured formation enthalpies by 0.07 eV per atom and volumes by 3% on average. Its competing phases and elements may have used any of our builds. Put on one zero, their energies agreed within 0.13 meV per atom in nine of ten, but about one magnetic run in fifty ended in another state."}, "notes": ["A learned potential took the relaxation's first steps, and DFT finished it. No distortion of lower symmetry was looked for, except any that an order of spins or orbitals brings, so the crystal may be unstable against one.", "The values with spin–orbit coupling rest on a further run, with no atom moved. All the others leave it out.", "The hull is built from a list of measured and predicted phases of these elements, in the same method. Most of those were relaxed by a learned potential and then loosely by DFT, which in a few left the potential's cell as it was.", "A label such as As1 counts that element's sites, in the structure's order.", "Our list of phases has no other structure of this formula, so none was compared."], "caution": "Some of these results are doubtful; see the notes after them.", "values": {"formation_energy_eV_per_atom": -0.18, "energy_above_hull_meV_per_atom": 77, "cohesive_energy_eV_per_atom": 3.28, "band_gap_eV": 0.15, "gap_is_direct": false, "least_direct_gap_eV": 0.43, "density_g_per_cm3": 3.96, "volume_Å3_per_atom": 22.45, "magnetic_order": "none", "formation_energy_with_spin_orbit_eV_per_atom": -0.177, "band_gap_with_spin_orbit_eV": 0.14, "least_direct_gap_with_spin_orbit_eV": 0.42, "dimensions_of_bonding": 1, "is_polar": false, "nearest_neighbours_Å": {"As–S": 2.23, "Sn–S": 2.66}, "neighbours": {"Sn": "7 S at 2.66 to 3.18 Å", "As1": "5 S (1 at 2.25, 2 at 2.54 and 2 at 2.66 Å) [AsS₅ square pyramid]", "As2": "3 S (1 at 2.24 and 2 at 2.36 Å) [AsS₃ trigonal pyramid]", "As3": "3 S (1 at 2.29 and 2 at 2.37 Å) [AsS₃ trigonal pyramid]", "As4": "3 S (1 at 2.23 and 2 at 2.45 Å) [AsS₃ trigonal pyramid]", "S1 and S6": "1 As at 2.23 to 2.24 Å and 2 Sn at 2.71 to 2.95 Å", "S2": "2 As at 2.37 Å (99° apart) and 2 Sn at 3.18 Å", "S3": "2 As at 2.45 Å and 1 Sn at 2.66 Å", "S4": "3 As (1 at 2.25 and 2 at 2.66 Å)", "S5": "2 As at 2.36 Å (100° apart)", "S7": "3 As (1 at 2.29 and 2 at 2.54 Å)"}, "shortest_distances_of_other_pairs_Å": {"Sn–Sn": 3.62}, "lowest_mixture_of_other_formulas": [{"formula": "As2S3", "space_group": "P2_1/c", "share_of_atoms": 0.417, "formation_energy_eV_per_atom": -0.172, "structure_is_from": "the Materials Project"}, {"formula": "As4S4", "space_group": "P2_1/c", "share_of_atoms": 0.333, "formation_energy_eV_per_atom": -0.163, "structure_is_from": "the Materials Project"}, {"formula": "SnS2", "space_group": "P-3m1", "share_of_atoms": 0.25, "formation_energy_eV_per_atom": -0.521, "structure_is_from": "the Materials Project"}], "energy_above_that_mixture_meV_per_atom": 77}, "structure": {"cell": {"a": 10.969, "b": 3.619, "c": 14.017, "beta": 104.45}, "sites": [["Sn", "2e", 0.1181, 0.25, 0.2802], ["As", "2e", 0.426, 0.25, 0.8906], ["As", "2e", 0.5505, 0.25, 0.6317], ["As", "2e", 0.8319, 0.25, 0.0363], ["As", "2e", 0.8478, 0.25, 0.4785], ["S", "2e", 0.0106, 0.25, 0.6108], ["S", "2e", 0.0341, 0.25, 0.8964], ["S", "2e", 0.2656, 0.25, 0.4627], ["S", "2e", 0.3946, 0.25, 0.0432], ["S", "2e", 0.5569, 0.25, 0.3186], ["S", "2e", 0.7182, 0.25, 0.7611], ["S", "2e", 0.7389, 0.25, 0.1653]], "relaxed_in": "r²SCAN+rVV10", "before_relaxation": {"source": "a guess, made by putting other elements into another crystal's structure, and relaxing or resizing it with learned potentials", "space_group": "P2_1/m", "cell": {"a": 11.138, "b": 3.632, "c": 14.881, "beta": 103.68}, "sites": [["Sn", "2e", 0.1225, 0.25, 0.2907], ["As", "2e", 0.4269, 0.25, 0.8997], ["As", "2e", 0.553, 0.25, 0.6331], ["As", "2e", 0.8373, 0.25, 0.0393], ["As", "2e", 0.8534, 0.25, 0.4782], ["S", "2e", 0.0157, 0.25, 0.6001], ["S", "2e", 0.0344, 0.25, 0.8994], ["S", "2e", 0.2578, 0.25, 0.4605], ["S", "2e", 0.3973, 0.25, 0.0435], ["S", "2e", 0.5486, 0.25, 0.3164], ["S", "2e", 0.7217, 0.25, 0.7526], ["S", "2e", 0.7349, 0.25, 0.1556]]}}, "notes_on_the_results": {"notes": ["With a gap as narrow as this crystal's, r²SCAN+rVV10 can put the wrong valley lowest, as it does in Ge.", "Through its 7 S, Sn shares faces with 2 Sn, edges with 3 As, and corners with 4 As. Through its 3 to 5 S, each As shares edges with 0 to 2 Sn and 0 to 4 As, and corners with 0 to 2 Sn and 2 to 4 As (As–S–As 95 to 100°).", "The strongest bonds, judged by their lengths, form chains, and the shortest contact between those is As–S at 2.87 Å.", "The formation energy is relative to grey Sn, grey As and orthorhombic S₈.", "No moments survive from a start with parallel spins.", "The band gap is indirect, from Γ to the zone-boundary point k = (0.5, 0, 0). At their nearest, the two edges' k-points lie 0.30 Å⁻¹ apart. The least direct gap lies at a point near k = (0.09, 0, −0.15). Here k is in the reciprocal axes of the conventional cell.", "In r²SCAN+rVV10, a gap as narrow as this crystal's is often half the real one, or less."]}, "run_times": {"relaxation_and_ground_state": ["The learned potential PET-MAD, first guess at the structure, which DFT may not use (24 atoms): 16 s on 4 vCPUs (AMD EPYC).", "r²SCAN+rVV10 single point, 2 runs (24 atoms, spin-polarised): 9 s (24 k-points, light settings) and 13 s (20 k-points) on 16 vCPUs (AMD EPYC).", "r²SCAN+rVV10 single point, 2 runs (24 atoms, 24 k-points): 12 s (light settings) and 17 s on 4 vCPUs (AMD EPYC).", "r²SCAN+rVV10 relaxation, 3 runs (24 atoms): from 16 s (72 k-points, 2 steps) to 35 s (36 k-points, 12 steps) on 16 vCPUs (AMD EPYC), summing to 74 s.", "r²SCAN+rVV10 single point with band energies, 4 runs (24 atoms, 48 k-points): from 11 s (bands at 10 k-points) to 25 s (bands at 79 k-points) on 16 vCPUs (AMD EPYC), summing to 62 s.", "r²SCAN+rVV10+SOC single point with band energies (24 atoms, 24 k-points, bands at 13 k-points): 24 s on 16 vCPUs (AMD EPYC).", "Together these used 52 vCPU-minutes."]}}